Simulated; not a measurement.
{"formula": "La2PtO2", "space_group": "I4/mmm", "property": "band gap", "method": {"name": "HSE06, without phonons or spin–orbit coupling, but for the values that name the coupling", "program": "dft", "known_error": "We have no test on such crystals, and in our tests on nine compounds of Pd, Pt or Ir without moments, none an oxide, fluoride or chloride, HSE06 missed the measured gap by 0.3 eV on average, either way."}, "notes": ["The change that spin–orbit coupling makes to the gap is from HSE06 made self-consistent with it.", "Coordinates of k are in the reciprocal axes of the conventional cell."], "values": {"band_gap_eV": 1.39, "gap_type": "indirect", "valence_top_at": "zone-boundary point k = (0.5, 0.5, 0)", "conduction_bottom_at": "zone-boundary point k = (0.5, 0, 0.5)", "least_direct_gap_eV": 1.42, "least_direct_gap_at": "zone-boundary point k = (0.5, 0.5, 0)", "band_gap_with_spin_orbit_eV": 1.24, "gap_type_with_spin_orbit": "direct, or nearly so", "least_direct_gap_with_spin_orbit_eV": 1.24}, "structure": {"cell": {"a": 3.958, "c": 12.81}, "sites": [["La", "4e", 0, 0, 0.3496], ["Pt", "2a", 0, 0, 0], ["O", "4d", 0, 0.5, 0.25]], "relaxed_in": "r²SCAN", "starting_structure": "a calculated one from the Alexandria database"}, "ground_state": {"method": "r²SCAN", "program": "dft", "energy_above_hull_meV_per_atom": 94, "band_gap_eV": 1.38, "band_gap_with_spin_orbit_eV": 1.12, "magnetic_order": "none"}, "run_times": {"this_property": ["HSE06 single point with band energies, 2 runs (5 atoms): 7 s (75 k-points, bands at 2 k-points) and 14 s (147 k-points, bands at 4 k-points) on 16 vCPUs (AMD EPYC).", "HSE06+SOC single point with band energies (5 atoms, 75 k-points, bands at 2 k-points): 34 s on 16 vCPUs (AMD EPYC).", "Together these used 15 vCPU-minutes."]}}